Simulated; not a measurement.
{"subject": "A step of wet etching: the Si–O bond of Si(OH)F₂–OSiH₃, attacked in water by OH⁻, with 2 further water molecules", "context": "The cluster is a free molecule that stands for one site of SiO₂, with no lattice to hold it. The etchant is met in TMAH, KOH and ammonia baths. Clusters and etchants are crossed systematically, so this needn't be a workable etch, and one step's rate isn't a film's etch rate.", "cluster_smiles": "O[Si:1](F)(F)[O:2][SiH3]", "etchant_smiles": "[OH-:3]", "numbered_atoms": "1 is the centre, 2 leaves it, and 3 or an atom like it attacks. Protons on N, O, S and halogens are free to move, so the names are of the starting forms.", "total_charge": -1, "method": {"search": "A learned potential (OrbMol-v2), with a correction for the solvent that we fitted to DFT, searched at random for the complexes, intermediates and saddles, with protons passing directly or by way of the other molecules. It kept only paths on which the named etchant breaks the named bond, though a water may bind the centre too, and which leave the cluster's other bonds whole. So an attack by another of the molecules, on another bond or on a capping group may be faster. Most of that search ran on a quicker network that we taught to copy the potential, which then refined the lowest. All structures are closed shells, so no path by way of radicals, or of the solid's own electrons and holes, was searched.", "structures_and_vibrations": "B3LYP-D4 in PySCF, in a C-PCM continuum of water with SMD's radii (but at least 2 Å for metals), then converged the lowest candidates, followed each saddle downhill to both its ends by relaxations in short steps, and gave the vibrations, by differences of its forces. Its basis is def2-SVP on H to F, and def2-TZVP on heavier atoms without the main groups' f functions, with diffuse functions on N, chalcogens and halogens. Every structure, vibration and energy here is from DFT or beyond. ", "energies": "Final energies are single points by PySCF, in the def2-TZVPD basis with density fitting, in SMD's continuum of water at 25 °C, with SMD18's radii for Br and I and at least 2 Å for each metal. Elements past Kr have def2's scalar-relativistic core potentials, and there is no other relativity, no spin–orbit coupling and no counterpoise correction. The second continuum is C-PCM, with 1.2 times the van der Waals radii (1.32 Å for H, and at least 2.4 Å for metals) and no surface tensions. The values in a vacuum are on the same structures. There most ions with two or more negative charges don't bind their last electrons, which only the basis holds in. CCSD(T) is a composite estimate of its basis limit in a vacuum, with ωB97M-V's solvation energy added: Hartree–Fock in quadruple zeta, MP2's correlation extrapolated from triple and quadruple zeta (both by PySCF), and Psi4's DLPNO-CCSD(T) less its local MP2 in triple zeta, with its normal cut-offs, but for a tight one on pairs and looser ones on triples. The bases are jun-cc-pV(n+d)Z for H, B to F and Al to Cl, cc-pwCVnZ for the d block, and aug-cc-pwCVnZ less its highest diffuse shell for the heavier p block, with core potentials from Cu on. The d block's outer cores and the heavier p block's d shells are correlated, and other cores are frozen. On 14 small reactions of ours, the local approximation was 0.014 eV (0.6% of their mean size) from canonical CCSD(T) on average, and at most 0.04 eV (3%), and bound every complex a little too weakly.", "charges_and_bond_orders": "Charges, Wiberg's bond orders (both in intrinsic atomic orbitals) and frontier levels are ωB97M-V's in SMD. Atoms are numbered by their lines in that point's own structure, and angles are in degrees.", "free_energies": "A free energy adds to each method's energy the zero-point and thermal terms of a rigid rotor and harmonic oscillator, with Grimme's free-rotor entropy for soft modes, at 1 mol/L. Each state is the lowest arrangement that was found for it, with no symmetry number or entropy of conformers, so values are for one bond. Changes of conformer and of hydrogen bonds, the moves of protons away from an intermediate's centre or within the reactants' and products' complexes, and a metal's uptake of water are all taken to be fast.", "barriers_and_rates": "The barrier is the largest rise in free energy along the path, from the separate reactants, their complex, or any intermediate that is reached before that rise's top. B3LYP-D4, with estimated thermal terms, judges which minima off the path are so reached. But where such a minimum seemed deep enough to raise the barrier, and its way in lay within about 30 kJ/mol of that top, ωB97M-V at 25 °C settles it for all methods. Every method's barrier is along the path that is lowest by ωB97M-V, which needn't be its own lowest. Rates are Eyring's, with no tunnelling or recrossing. The continuum is that of pure water at 25 °C at every temperature, which is a rough stand-in for a hot or concentrated bath, and its own entropy is counted in the energy. Bringing molecules together costs a gas's entropy here, so a barrier from the separate reactants probably grows too fast with temperature, by roughly 15 kJ/mol in 100 K, and these rates give no reliable activation energy."}, "known_errors": "These calculations missed their check against measurements, in every method. On 31 measured rates of molecules in water, ωB97M-V's barriers are 13 kJ/mol (17%) off on average, which is over a hundredfold in rate. It orders 49 of 53 clearly different pairs of molecules' rates rightly, but its differences are about as far off as the measured ones are large. Against 19 etch rates of Si, Ge and their compounds, each taken as one site's barrier, it's 27 kJ/mol (30%) off, and orders only 16 of 21 clear pairs rightly, so it doesn't predict selectivities. Its 22 activation energies are 30 kJ/mol (51%) too low on average. No molecule tested an oxidation, fluoride's attack on Si, or any bond of Si or Ge but Si–O, and nothing tested HfO₂, ZrO₂, a low-k film or any III–V compound but AlN. For Si–O bonds, ωB97M-V's barriers are 13 kJ/mol (19%) too high on average for four methylsiloxanes with H₃O⁺ and OH⁻, but 30 (30%) too low against six etch rates of silica. Water's own path also runs in such a bath, so a barrier above water's doesn't mean that this etchant slows the step. In our own tests, three new searches in place of the one, with an earlier and less thorough way of following them up, moved 102 barriers by 4 kJ/mol (6%) on average, 13 of them by over 10, and by at most 26. Converging and vibrating the structures again in a triple-zeta basis on every atom moved 21 smaller cases' barriers by 1.2 kJ/mol (1.4%) on average, and by at most 4. The forces leave out the grid's response. Adding it, on a finer grid, moved 34 structures' free energies by 0.3 kJ/mol on average (0.4% of a typical barrier), and by at most 3.", "separate_reactants": {"about": "The zero of every level is the cluster alone at 1 mol/L, and the etchant together with its waters at 1 mol/L, each in the continuum.", "cluster": {"centre": "Si2", "centre's_charge": 2.09, "centre's_neighbours": [{"atoms": "Si2–O5", "group": "O(Si), which leaves", "length_ang": 1.585, "bond_order": 0.78, "charge": -1.02, "hydrogen_bonds_accepted": 0}, {"atoms": "Si2–O1", "group": "OH", "length_ang": 1.609, "bond_order": 0.79, "charge": -0.91, "hydrogen_bonds_accepted": 0, "angle_from_the_leaving_atom": 111}, {"atoms": "Si2–F3", "group": "F", "length_ang": 1.598, "bond_order": 0.64, "charge": -0.58, "hydrogen_bonds_accepted": 0, "angle_from_the_leaving_atom": 110}, {"atoms": "Si2–F4", "group": "F", "length_ang": 1.598, "bond_order": 0.64, "charge": -0.58, "hydrogen_bonds_accepted": 0, "angle_from_the_leaving_atom": 110}], "highest_filled_eV": -11.554, "lowest_empty_eV": 0.622, "imaginary_modes_counted_as_real_per_cm": ["61i"]}, "etchant_with_its_waters": {"molecules": "OH⁻ + 2 H₂O", "highest_filled_eV": -9.597}}, "mechanism": "associative: the centre takes a new group, and the bond breaks afterwards", "lowest_path_found": [{"point": "the reactants' complex", "molecules": "Si₂H₃O₂F₂⁻ + 3 H₂O", "free_energy_at_25_C_kJ_per_mol": {"ωB97M-V": -47.6, "PBE0-D3(BJ)": -48.1, "r²SCAN-D4": -48.5, "LC-ωPBE-D3(BJ)": -44.3, "CCSD(T)": -47.7, "ωB97M-V in C-PCM": -54.1}, "energy_without_thermal_terms_by_ωB97M-V_kJ_per_mol": -109.9, "centre": "Si2", "centre's_charge": 1.99, "centre's_neighbours": [{"atoms": "Si2–O5", "group": "O(Si), which leaves", "length_ang": 1.627, "bond_order": 0.71, "charge": -1.03, "hydrogen_bonds_accepted": 0}, {"atoms": "Si2–O1", "group": "O", "length_ang": 1.562, "bond_order": 1.03, "charge": -1.09, "hydrogen_bonds_accepted": 2, "angle_from_the_leaving_atom": 117}, {"atoms": "Si2–F3", "group": "F", "length_ang": 1.619, "bond_order": 0.6, "charge": -0.6, "hydrogen_bonds_accepted": 0, "angle_from_the_leaving_atom": 105}, {"atoms": "Si2–F4", "group": "F", "length_ang": 1.619, "bond_order": 0.6, "charge": -0.6, "hydrogen_bonds_accepted": 0, "angle_from_the_leaving_atom": 105}]}, {"point": "saddle 1", "what": "Between the two ends of its descents, Si2–O9 forms, H10 moves from O8 to O1 and H17 moves from O9 to O8.", "unstable_mode_per_cm": "193i", "that_mode_mostly_changes": ["Si2–O9", "O8–H17"], "free_energy_at_25_C_kJ_per_mol": {"ωB97M-V": 4.4, "PBE0-D3(BJ)": 5.4, "r²SCAN-D4": -1.1, "LC-ωPBE-D3(BJ)": 7.5, "CCSD(T)": 11.3, "ωB97M-V in C-PCM": -9.0}, "energy_without_thermal_terms_by_ωB97M-V_kJ_per_mol": -56.4, "centre": "Si2", "centre's_charge": 1.99, "centre's_neighbours": [{"atoms": "Si2–O5", "group": "O(Si), which leaves", "length_ang": 1.63, "bond_order": 0.71, "charge": -1.03, "hydrogen_bonds_accepted": 0}, {"atoms": "Si2–O1", "group": "OH", "length_ang": 1.616, "bond_order": 0.83, "charge": -0.96, "hydrogen_bonds_accepted": 0, "angle_from_the_leaving_atom": 122}, {"atoms": "Si2–F3", "group": "F", "length_ang": 1.651, "bond_order": 0.56, "charge": -0.62, "hydrogen_bonds_accepted": 0, "angle_from_the_leaving_atom": 97}, {"atoms": "Si2–F4", "group": "F", "length_ang": 1.624, "bond_order": 0.6, "charge": -0.59, "hydrogen_bonds_accepted": 0, "angle_from_the_leaving_atom": 115}, {"atoms": "Si2–O9", "group": "OH₂", "length_ang": 2.212, "bond_order": 0.25, "charge": -0.76, "hydrogen_bonds_accepted": 0, "angle_from_the_leaving_atom": 84}], "other_changing_bonds": [{"atoms": "O1–H10", "length_ang": 1.031, "bond_order": 0.64}, {"atoms": "O8–H10", "length_ang": 1.523, "bond_order": 0.21}, {"atoms": "O8–H17", "length_ang": 1.476, "bond_order": 0.23}, {"atoms": "O9–H17", "length_ang": 1.047, "bond_order": 0.62}], "other_imaginary_modes_counted_as_real_per_cm": ["5i"]}, {"point": "intermediate 1", "what": "an adduct", "molecules": "Si₂H₅O₃F₂⁻ + 2 H₂O", "free_energy_at_25_C_kJ_per_mol": {"ωB97M-V": -69.2, "PBE0-D3(BJ)": -60.4, "r²SCAN-D4": -65.7, "LC-ωPBE-D3(BJ)": -64.3, "CCSD(T)": -65.2, "ωB97M-V in C-PCM": -78.0}, "energy_without_thermal_terms_by_ωB97M-V_kJ_per_mol": -144.3, "centre": "Si2", "centre's_charge": 1.95, "centre's_neighbours": [{"atoms": "Si2–O5", "group": "O(Si), which leaves", "length_ang": 1.669, "bond_order": 0.67, "charge": -1.03, "hydrogen_bonds_accepted": 0}, {"atoms": "Si2–O1", "group": "OH", "length_ang": 1.686, "bond_order": 0.67, "charge": -0.89, "hydrogen_bonds_accepted": 1, "angle_from_the_leaving_atom": 119}, {"atoms": "Si2–F3", "group": "F", "length_ang": 1.724, "bond_order": 0.49, "charge": -0.66, "hydrogen_bonds_accepted": 0, "angle_from_the_leaving_atom": 90}, {"atoms": "Si2–F4", "group": "F", "length_ang": 1.712, "bond_order": 0.48, "charge": -0.65, "hydrogen_bonds_accepted": 0, "angle_from_the_leaving_atom": 92}, {"atoms": "Si2–O9", "group": "OH", "length_ang": 1.684, "bond_order": 0.68, "charge": -0.89, "hydrogen_bonds_accepted": 1, "angle_from_the_leaving_atom": 120}]}, {"point": "saddle 2", "what": "Between the two ends of its descents, Si2–O5 breaks.", "unstable_mode_per_cm": "126i", "that_mode_mostly_changes": ["Si2–O5"], "free_energy_at_25_C_kJ_per_mol": {"ωB97M-V": -14.9, "PBE0-D3(BJ)": -12.3, "r²SCAN-D4": -20.8, "LC-ωPBE-D3(BJ)": -8.5, "CCSD(T)": -11.3, "ωB97M-V in C-PCM": -23.9}, "energy_without_thermal_terms_by_ωB97M-V_kJ_per_mol": -80.6, "centre": "Si2", "centre's_charge": 2.02, "centre's_neighbours": [{"atoms": "Si2–O5", "group": "O(Si), which leaves", "length_ang": 2.534, "bond_order": 0.14, "charge": -1.05, "hydrogen_bonds_accepted": 2}, {"atoms": "Si2–O1", "group": "OH", "length_ang": 1.611, "bond_order": 0.81, "charge": -0.93, "hydrogen_bonds_accepted": 0, "angle_from_the_leaving_atom": 85}, {"atoms": "Si2–F3", "group": "F", "length_ang": 1.611, "bond_order": 0.61, "charge": -0.58, "hydrogen_bonds_accepted": 0, "angle_from_the_leaving_atom": 80}, {"atoms": "Si2–F4", "group": "F", "length_ang": 1.623, "bond_order": 0.59, "charge": -0.61, "hydrogen_bonds_accepted": 0, "angle_from_the_leaving_atom": 174}, {"atoms": "Si2–O7", "group": "OH", "length_ang": 1.628, "bond_order": 0.77, "charge": -0.92, "hydrogen_bonds_accepted": 0, "angle_from_the_leaving_atom": 75}]}, {"point": "the products' complex", "molecules": "SiH₃O₃F₂⁻ + SiH₄O + H₂O", "free_energy_at_25_C_kJ_per_mol": {"ωB97M-V": -58.4, "PBE0-D3(BJ)": -50.4, "r²SCAN-D4": -56.3, "LC-ωPBE-D3(BJ)": -53.7, "CCSD(T)": -53.8, "ωB97M-V in C-PCM": -65.4}, "energy_without_thermal_terms_by_ωB97M-V_kJ_per_mol": -136.3, "centre": "Si2", "centre's_charge": 1.95, "centre's_neighbours": [{"atoms": "Si2–O5", "group": "OH(Si), which leaves", "length_ang": 3.703, "bond_order": 0, "charge": -0.92, "hydrogen_bonds_accepted": 1}, {"atoms": "Si2–O1", "group": "OH", "length_ang": 1.691, "bond_order": 0.65, "charge": -0.88, "hydrogen_bonds_accepted": 1}, {"atoms": "Si2–F3", "group": "F", "length_ang": 1.739, "bond_order": 0.48, "charge": -0.67, "hydrogen_bonds_accepted": 0}, {"atoms": "Si2–F4", "group": "F", "length_ang": 1.693, "bond_order": 0.49, "charge": -0.65, "hydrogen_bonds_accepted": 0}, {"atoms": "Si2–O7", "group": "OH", "length_ang": 1.685, "bond_order": 0.67, "charge": -0.9, "hydrogen_bonds_accepted": 1}, {"atoms": "Si2–O8", "group": "OH", "length_ang": 1.673, "bond_order": 0.71, "charge": -0.93, "hydrogen_bonds_accepted": 0}]}], "barrier": {"at_25_C_kJ_per_mol": {"ωB97M-V": 54.3, "PBE0-D3(BJ)": 53.5, "r²SCAN-D4": 47.5, "LC-ωPBE-D3(BJ)": 55.8, "CCSD(T)": 59.0, "ωB97M-V in C-PCM": 54.1}, "range_over_the_methods_kJ_per_mol": 11.5, "that_range_as_percent_of_ωB97M-V's_barrier": 21, "by_ωB97M-V_it_runs": "from intermediate 1 to saddle 2", "its_parts_by_ωB97M-V_kJ_per_mol": {"energy_in_a_vacuum": 35.2, "the_continuum": 28.5, "zero_point_energy": -7.2, "thermal_enthalpy": 0.2, "minus_T_times_entropy": -2.4}, "the_same_rise_by_the_structures'_B3LYP-D4_kJ_per_mol": 49.6}, "rates": [{"celsius": 25, "barrier_by_ωB97M-V_kJ_per_mol": 54.3, "log10_of_the_rate_per_second_with_1_mol_per_L_of_etchant": {"ωB97M-V": 3.3, "PBE0-D3(BJ)": 3.4, "r²SCAN-D4": 4.5, "LC-ωPBE-D3(BJ)": 3.0, "CCSD(T)": 2.5, "ωB97M-V in C-PCM": 3.3}}, {"celsius": 80, "barrier_by_ωB97M-V_kJ_per_mol": 54.2, "log10_of_the_rate_per_second_with_1_mol_per_L_of_etchant": {"ωB97M-V": 4.9, "PBE0-D3(BJ)": 4.7, "r²SCAN-D4": 5.6, "LC-ωPBE-D3(BJ)": 4.6, "CCSD(T)": 3.9, "ωB97M-V in C-PCM": 4.9}}], "net_reaction": {"about": "That bond's reaction with the neutral reagent, between separate molecules in the continuum with no explicit water, each at 1 mol/L but for water, which is pure. Against eight measured equilibria, ωB97M-V's net reactions are 28 kJ/mol (109%) too favourable for the four in which HF replaces a borate's OH, and 6 (47%) off on average for the rest.", "smiles": "O + O[Si](F)(F)O[SiH3] >> O[SiH3] + O[Si](O)(F)F", "free_energy_at_25_C_kJ_per_mol": {"ωB97M-V": 1.2, "PBE0-D3(BJ)": 1.5, "r²SCAN-D4": 0.1, "LC-ωPBE-D3(BJ)": 3.1, "CCSD(T)": 3.9, "ωB97M-V in C-PCM": 1.9}, "energy_without_thermal_terms_by_ωB97M-V_kJ_per_mol": 16.8}, "other_saddles_or_held_points": {"about": "These are the structures' own B3LYP-D4 energies, with no thermal terms, above the reactants' complex. None is on the paths above.", "list": [{"between": ["the reactants' complex", "an adduct"], "is_a_saddle": true, "energy_kJ_per_mol": 70.4, "changing_bonds_ang": ["O–H 1.09", "Si–O 2.00", "O–H 1.38"]}]}, "starts_in_the_search": 10432, "series": ["Si–OSiH₃, with OH or F on the centre, in which what changes is the number of F groups on the centre", "Si(OH)F₂–OSiH₃ with each etchant"], "structures_ang": {"the separate cluster": ["O -1.799 0.250 1.042", "Si -0.204 0.268 1.256", "F 0.288 1.692 1.790", "F 0.234 -0.749 2.408", "O 0.548 -0.094 -0.092", "Si 0.784 -0.392 -1.704", "H -2.414 0.453 1.764", "H -0.520 -0.711 -2.328", "H 1.712 -1.537 -1.819", "H 1.371 0.819 -2.318"], "the reactants' complex": ["O 0.303 1.347 -0.980", "Si 1.004 1.817 0.335", "F 2.571 2.171 0.139", "F 0.423 3.214 0.912", "O 0.958 0.790 1.596", "Si 0.405 -0.690 2.075", "O -1.467 -2.064 -1.299", "O 1.042 -1.011 -2.019", "O -2.266 0.597 -0.856", "H -1.865 -1.188 -1.097", "H 0.812 -0.879 3.485", "H -1.072 -0.739 1.967", "H 1.003 -1.752 1.232", "H -0.551 -1.824 -1.564", "H 0.813 -0.118 -1.634", "H 1.761 -1.345 -1.462", "H -2.557 0.757 0.054", "H -1.320 0.919 -0.883"], "saddle 1": ["O 1.772 -0.599 0.359", "Si 1.414 -0.274 -1.183", "F 2.457 -1.348 -1.878", "F 2.076 1.026 -1.896", "O 0.053 -0.828 -1.888", "Si -1.565 -0.504 -1.961", "O -1.419 -0.850 3.136", "O 0.374 0.719 2.027", "O 0.075 1.293 -0.382", "H 1.278 -0.096 1.111", "H -2.152 -1.572 -2.808", "H -1.829 0.806 -2.600", "H -2.192 -0.561 -0.621", "H -0.714 -0.245 2.743", "H 0.866 1.340 2.584", "H -0.987 -1.712 3.219", "H 0.128 1.220 0.661", "H 0.367 2.185 -0.623"], "intermediate 1": ["O -0.332 1.290 0.843", "Si -0.536 0.345 -0.538", "F -2.044 1.114 -0.861", "F 0.943 -0.433 -0.164", "O 0.064 0.890 -1.997", "Si 1.524 0.758 -2.740", "O -0.864 -2.418 2.039", "O 0.202 -0.056 3.182", "O -1.293 -1.157 -0.459", "H -1.058 1.914 0.989", "H 2.610 1.368 -1.933", "H 1.422 1.491 -4.026", "H 1.871 -0.656 -3.030", "H -1.025 -2.057 1.140", "H 1.163 -0.095 3.301", "H -0.468 -1.658 2.518", "H -2.247 -1.110 -0.620", "H 0.069 0.470 2.356"], "saddle 2": ["O -2.219 0.552 -0.265", "Si -1.108 1.184 -1.246", "F -0.333 2.452 -0.625", "F -2.051 1.945 -2.326", "O 0.561 -0.016 0.236", "Si 1.911 0.728 0.727", "O -0.214 0.273 -2.257", "O 0.622 -2.654 -0.299", "O -1.293 -0.644 1.935", "H -1.963 0.069 0.567", "H 2.887 -0.234 1.326", "H 2.628 1.411 -0.392", "H 1.655 1.767 1.771", "H 0.435 -0.233 -1.731", "H -0.258 -2.835 -0.662", "H 0.609 -1.680 -0.093", "H -1.410 -1.606 1.944", "H -0.459 -0.480 1.391"], "the products' complex": ["O 0.439 -0.671 -1.287", "Si -0.270 -1.675 -0.125", "F 0.907 -2.908 -0.469", "F -1.392 -0.447 0.195", "O 0.619 1.888 -0.602", "Si -0.817 2.704 -0.482", "O 0.279 -1.571 1.465", "O -1.519 -2.708 -0.540", "O 1.520 0.930 1.961", "H 1.221 -1.051 -1.713", "H -1.770 2.263 -1.530", "H -1.439 2.532 0.853", "H -0.503 4.142 -0.671", "H 0.978 -2.211 1.663", "H 1.080 0.058 1.863", "H 0.568 0.934 -0.894", "H -1.214 -3.587 -0.806", "H 1.313 1.379 1.118"]}, "run_times": ["search by a learned potential (OrbMol-v2) plus a model of solvation, 2 runs (8 to 18 atoms): 162 to 1,294 s each on 16 vCPUs (AMD EPYC).", "convergence of saddles, with the descents to their ends, by B3LYP-D4 in C-PCM water, in PySCF, 4 runs (18 atoms): 342 to 524 s each on 8 vCPUs (AMD EPYC, Intel Xeon).", "relaxation of the lowest candidates by B3LYP-D4 in C-PCM water, in PySCF, 3 runs (18 atoms): 204 to 221 s each on 8 vCPUs (AMD EPYC).", "vibrations by B3LYP-D4 in C-PCM water, in PySCF, 5 runs (18 atoms): 213 to 310 s each on 16 vCPUs (AMD EPYC, Intel Xeon).", "def2-TZVPD single points in PySCF, in four functionals in SMD water, and in ωB97M-V also in C-PCM and a vacuum, 12 runs (3 to 18 atoms): 18 to 533 s each on 4 vCPUs (AMD EPYC, Intel Xeon).", "search by a learned potential (OrbMol-v2) plus a model of solvation, 4 runs (3 to 10 atoms): 10 to 237 s each on 4 vCPUs (AMD EPYC, Intel Xeon).", "relaxation of the lowest candidates by B3LYP-D4 in C-PCM water, in PySCF, 5 runs (3 to 10 atoms): 17 to 294 s each on 4 vCPUs (AMD EPYC).", "vibrations by B3LYP-D4 in C-PCM water, in PySCF, 5 runs (3 to 10 atoms): 7 to 150 s each on 4 vCPUs (AMD EPYC, Intel Xeon)."]}